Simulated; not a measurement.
{"series": "dissociative adsorption, as the cover of the other sites changes (reaction: SnH₄(g) → SnH₃* + H*; crystal: Ge; face: (001)-2×1; at the two atoms of one dimer (bare Ge and bare Ge))", "what_changes": "the cover of the other sites", "about": "These values are gathered from the members' own records, and the series may have further members that aren't given here. A pair of members is compared in the methods that have both. The methods disagree on it if two put it in opposite orders, each by more than any stated margin, and it's otherwise too close to tell if one is within that margin. Signs are counted likewise. A percentage is null where the mean size is within the margin. Agreement between methods doesn't show that they're right.", "quantities": [{"quantity": "the barrier from the lowest earlier minimum on the surface to the saddle, in eV", "methods_and_checks": [{"for": ["Cl", "H"], "about": "Plane-wave PAW DFT on slabs in the DFT code, with no zero-point terms. A learned potential proposed the structures, r²SCAN+rVV10 converged them, and any other method is a single point on those. This sort of step missed our check against measurements. Against 3 measured activation energies of hydrides' and HCl's sticking on Si(001) and Ge(001), with zero-point terms added and the lowest of our mechanisms for each, r²SCAN+rVV10 was off by 0.33 eV on average (98% of their mean size), and too low in each. On the same structures the error was 0.26 eV (77%) in HSE06-D3(BJ), 0.21 eV (62%) in rev-vdW-DF2, 0.19 eV (57%) in RPBE. An apparent activation energy of sticking is only a rough measure of the saddle's energy from the gas. RPBE has no dispersion term, so can put a state that dispersion binds, as it does a large adsorbed molecule, far too high. The methods' agreement is therefore also counted without it. A value “on a cluster” is a hybrid's on the slab, corrected to the named method on a cluster that is cut from it, and so isn't independent of that hybrid's."}, {"for": ["none"], "about": "Plane-wave PAW DFT on slabs in the DFT code, with no zero-point terms. A learned potential proposed the structures, r²SCAN+rVV10 converged them, and any other method is a single point on those. This sort of step missed our check against measurements. Against 3 measured activation energies of hydrides' and HCl's sticking on Si(001) and Ge(001), with zero-point terms added and the lowest of our mechanisms for each, r²SCAN+rVV10 was off by 0.33 eV on average (98% of their mean size), and too low in each. On the same structures the error was 0.26 eV (77%) in HSE06-D3(BJ), 0.21 eV (62%) in rev-vdW-DF2, 0.19 eV (57%) in RPBE. An apparent activation energy of sticking is only a rough measure of the saddle's energy from the gas. RPBE has no dispersion term, so can put a state that dispersion binds, as it does a large adsorbed molecule, far too high. The methods' agreement is therefore also counted without it."}], "members": [{"member": "Cl", "r²SCAN+rVV10": 0.21, "HSE06-D3(BJ)": 0.24, "rev-vdW-DF2": 0.3, "RPBE": 0.3, "ωB97M-V on a cluster": 0.34}, {"member": "H", "r²SCAN+rVV10": 0.2, "HSE06-D3(BJ)": 0.27, "rev-vdW-DF2": 0.27, "RPBE": 0.04, "ωB97M-V on a cluster": 0.37}, {"member": "none", "note": "Its own record lists a doubt.", "r²SCAN+rVV10": 0.16, "HSE06-D3(BJ)": 0.21, "rev-vdW-DF2": 0.24, "RPBE": 0.25}], "agreement": {"margin": 0.03, "all methods but RPBE and ωB97M-V on a cluster": {"on_each_member's_sign": {"agree": 3, "disagree": 0}, "on_each_pair's_order": {"agree": 0, "disagree": 0, "too_close_to_tell": 3}}, "all methods": {"on_each_member's_sign": {"agree": 3, "disagree": 0}, "on_each_pair's_order": {"agree": 0, "disagree": 1, "too_close_to_tell": 2}}, "HSE06-D3(BJ) against r²SCAN+rVV10": {"on_each_member's_sign": {"agree": 3, "disagree": 0}, "on_each_pair's_order": {"agree": 1, "disagree": 0, "too_close_to_tell": 2}, "mean_difference": 0.05, "mean_absolute_difference_as_percent_of_the_mean_size": 26.3, "mean_absolute_difference_in_changes_between_members_as_percent_of_their_mean_size": 80.0}, "rev-vdW-DF2 against r²SCAN+rVV10": {"on_each_member's_sign": {"agree": 3, "disagree": 0}, "on_each_pair's_order": {"agree": 1, "disagree": 0, "too_close_to_tell": 2}, "mean_difference": 0.08, "mean_absolute_difference_as_percent_of_the_mean_size": 42.1, "mean_absolute_difference_in_changes_between_members_as_percent_of_their_mean_size": 40.0}, "RPBE against r²SCAN+rVV10": {"on_each_member's_sign": {"agree": 3, "disagree": 0}, "on_each_pair's_order": {"agree": 1, "disagree": 1, "too_close_to_tell": 1}, "mean_difference": 0.00667, "mean_absolute_difference_as_percent_of_the_mean_size": 59.6, "mean_absolute_difference_in_changes_between_members_as_percent_of_their_mean_size": 500.0}, "ωB97M-V on a cluster against r²SCAN+rVV10": {"on_each_member's_sign": {"agree": 2, "disagree": 0}, "on_each_pair's_order": {"agree": 0, "disagree": 0, "too_close_to_tell": 1}, "mean_difference": 0.15, "mean_absolute_difference_as_percent_of_the_mean_size": 73.2, "mean_absolute_difference_in_changes_between_members_as_percent_of_their_mean_size": null}}}, {"quantity": "the largest rise on the whole way from the reactants to the products, any desorption included, in eV", "methods_and_checks": [{"for": ["Cl", "H"], "about": "Plane-wave PAW DFT on slabs in the DFT code, with no zero-point terms. A learned potential proposed the structures, r²SCAN+rVV10 converged them, and any other method is a single point on those. This sort of step missed our check against measurements. Against 3 measured activation energies of hydrides' and HCl's sticking on Si(001) and Ge(001), with zero-point terms added and the lowest of our mechanisms for each, r²SCAN+rVV10 was off by 0.33 eV on average (98% of their mean size), and too low in each. On the same structures the error was 0.26 eV (77%) in HSE06-D3(BJ), 0.21 eV (62%) in rev-vdW-DF2, 0.19 eV (57%) in RPBE. An apparent activation energy of sticking is only a rough measure of the saddle's energy from the gas. RPBE has no dispersion term, so can put a state that dispersion binds, as it does a large adsorbed molecule, far too high. The methods' agreement is therefore also counted without it. A value “on a cluster” is a hybrid's on the slab, corrected to the named method on a cluster that is cut from it, and so isn't independent of that hybrid's."}, {"for": ["none"], "about": "Plane-wave PAW DFT on slabs in the DFT code, with no zero-point terms. A learned potential proposed the structures, r²SCAN+rVV10 converged them, and any other method is a single point on those. This sort of step missed our check against measurements. Against 3 measured activation energies of hydrides' and HCl's sticking on Si(001) and Ge(001), with zero-point terms added and the lowest of our mechanisms for each, r²SCAN+rVV10 was off by 0.33 eV on average (98% of their mean size), and too low in each. On the same structures the error was 0.26 eV (77%) in HSE06-D3(BJ), 0.21 eV (62%) in rev-vdW-DF2, 0.19 eV (57%) in RPBE. An apparent activation energy of sticking is only a rough measure of the saddle's energy from the gas. RPBE has no dispersion term, so can put a state that dispersion binds, as it does a large adsorbed molecule, far too high. The methods' agreement is therefore also counted without it."}], "members": [{"member": "Cl", "r²SCAN+rVV10": 0.21, "HSE06-D3(BJ)": 0.24, "rev-vdW-DF2": 0.3, "RPBE": 0.3, "ωB97M-V on a cluster": 0.34}, {"member": "H", "r²SCAN+rVV10": 0.2, "HSE06-D3(BJ)": 0.27, "rev-vdW-DF2": 0.27, "RPBE": 0.2, "ωB97M-V on a cluster": 0.37}, {"member": "none", "note": "Its own record lists a doubt.", "r²SCAN+rVV10": 0.16, "HSE06-D3(BJ)": 0.21, "rev-vdW-DF2": 0.24, "RPBE": 0.25}], "agreement": {"margin": 0.03, "all methods but RPBE and ωB97M-V on a cluster": {"on_each_member's_sign": {"agree": 3, "disagree": 0}, "on_each_pair's_order": {"agree": 0, "disagree": 0, "too_close_to_tell": 3}}, "all methods": {"on_each_member's_sign": {"agree": 3, "disagree": 0}, "on_each_pair's_order": {"agree": 0, "disagree": 1, "too_close_to_tell": 2}}, "HSE06-D3(BJ) against r²SCAN+rVV10": {"on_each_member's_sign": {"agree": 3, "disagree": 0}, "on_each_pair's_order": {"agree": 1, "disagree": 0, "too_close_to_tell": 2}, "mean_difference": 0.05, "mean_absolute_difference_as_percent_of_the_mean_size": 26.3, "mean_absolute_difference_in_changes_between_members_as_percent_of_their_mean_size": 80.0}, "rev-vdW-DF2 against r²SCAN+rVV10": {"on_each_member's_sign": {"agree": 3, "disagree": 0}, "on_each_pair's_order": {"agree": 1, "disagree": 0, "too_close_to_tell": 2}, "mean_difference": 0.08, "mean_absolute_difference_as_percent_of_the_mean_size": 42.1, "mean_absolute_difference_in_changes_between_members_as_percent_of_their_mean_size": 40.0}, "RPBE against r²SCAN+rVV10": {"on_each_member's_sign": {"agree": 3, "disagree": 0}, "on_each_pair's_order": {"agree": 1, "disagree": 1, "too_close_to_tell": 1}, "mean_difference": 0.06, "mean_absolute_difference_as_percent_of_the_mean_size": 31.6, "mean_absolute_difference_in_changes_between_members_as_percent_of_their_mean_size": 180.0}, "ωB97M-V on a cluster against r²SCAN+rVV10": {"on_each_member's_sign": {"agree": 2, "disagree": 0}, "on_each_pair's_order": {"agree": 0, "disagree": 0, "too_close_to_tell": 1}, "mean_difference": 0.15, "mean_absolute_difference_as_percent_of_the_mean_size": 73.2, "mean_absolute_difference_in_changes_between_members_as_percent_of_their_mean_size": null}}}, {"quantity": "the saddle's energy from the gas, in eV", "methods_and_checks": [{"for": ["Cl", "H"], "about": "Plane-wave PAW DFT on slabs in the DFT code, with no zero-point terms. A learned potential proposed the structures, r²SCAN+rVV10 converged them, and any other method is a single point on those. This sort of step missed our check against measurements. Against 3 measured activation energies of hydrides' and HCl's sticking on Si(001) and Ge(001), with zero-point terms added and the lowest of our mechanisms for each, r²SCAN+rVV10 was off by 0.33 eV on average (98% of their mean size), and too low in each. On the same structures the error was 0.26 eV (77%) in HSE06-D3(BJ), 0.21 eV (62%) in rev-vdW-DF2, 0.19 eV (57%) in RPBE. An apparent activation energy of sticking is only a rough measure of the saddle's energy from the gas. RPBE has no dispersion term, so can put a state that dispersion binds, as it does a large adsorbed molecule, far too high. The methods' agreement is therefore also counted without it. A value “on a cluster” is a hybrid's on the slab, corrected to the named method on a cluster that is cut from it, and so isn't independent of that hybrid's."}, {"for": ["none"], "about": "Plane-wave PAW DFT on slabs in the DFT code, with no zero-point terms. A learned potential proposed the structures, r²SCAN+rVV10 converged them, and any other method is a single point on those. This sort of step missed our check against measurements. Against 3 measured activation energies of hydrides' and HCl's sticking on Si(001) and Ge(001), with zero-point terms added and the lowest of our mechanisms for each, r²SCAN+rVV10 was off by 0.33 eV on average (98% of their mean size), and too low in each. On the same structures the error was 0.26 eV (77%) in HSE06-D3(BJ), 0.21 eV (62%) in rev-vdW-DF2, 0.19 eV (57%) in RPBE. An apparent activation energy of sticking is only a rough measure of the saddle's energy from the gas. RPBE has no dispersion term, so can put a state that dispersion binds, as it does a large adsorbed molecule, far too high. The methods' agreement is therefore also counted without it."}], "members": [{"member": "Cl", "r²SCAN+rVV10": -0.71, "HSE06-D3(BJ)": -0.78, "rev-vdW-DF2": -0.49, "RPBE": 0.01, "ωB97M-V on a cluster": -0.61}, {"member": "H", "r²SCAN+rVV10": -0.36, "HSE06-D3(BJ)": -0.42, "rev-vdW-DF2": -0.18, "RPBE": 0.2, "ωB97M-V on a cluster": -0.27}, {"member": "none", "note": "Its own record lists a doubt.", "r²SCAN+rVV10": -0.38, "HSE06-D3(BJ)": -0.41, "rev-vdW-DF2": -0.17, "RPBE": 0.22}], "agreement": {"margin": 0.03, "all methods but RPBE and ωB97M-V on a cluster": {"on_each_member's_sign": {"agree": 3, "disagree": 0}, "on_each_pair's_order": {"agree": 2, "disagree": 0, "too_close_to_tell": 1}}, "all methods": {"on_each_member's_sign": {"agree": 0, "disagree": 2, "too_close_to_tell": 1}, "on_each_pair's_order": {"agree": 2, "disagree": 0, "too_close_to_tell": 1}}, "HSE06-D3(BJ) against r²SCAN+rVV10": {"on_each_member's_sign": {"agree": 3, "disagree": 0}, "on_each_pair's_order": {"agree": 2, "disagree": 0, "too_close_to_tell": 1}, "mean_difference": -0.0533, "mean_absolute_difference_as_percent_of_the_mean_size": 11.0, "mean_absolute_difference_in_changes_between_members_as_percent_of_their_mean_size": 11.4}, "rev-vdW-DF2 against r²SCAN+rVV10": {"on_each_member's_sign": {"agree": 3, "disagree": 0}, "on_each_pair's_order": {"agree": 2, "disagree": 0, "too_close_to_tell": 1}, "mean_difference": 0.203, "mean_absolute_difference_as_percent_of_the_mean_size": 42.1, "mean_absolute_difference_in_changes_between_members_as_percent_of_their_mean_size": 11.4}, "RPBE against r²SCAN+rVV10": {"on_each_member's_sign": {"agree": 0, "disagree": 2, "too_close_to_tell": 1}, "on_each_pair's_order": {"agree": 2, "disagree": 0, "too_close_to_tell": 1}, "mean_difference": 0.627, "mean_absolute_difference_as_percent_of_the_mean_size": 129.7, "mean_absolute_difference_in_changes_between_members_as_percent_of_their_mean_size": 45.7}, "ωB97M-V on a cluster against r²SCAN+rVV10": {"on_each_member's_sign": {"agree": 2, "disagree": 0}, "on_each_pair's_order": {"agree": 1, "disagree": 0}, "mean_difference": 0.095, "mean_absolute_difference_as_percent_of_the_mean_size": 17.8, "mean_absolute_difference_in_changes_between_members_as_percent_of_their_mean_size": 2.9}}}, {"quantity": "the adsorption energy, in eV", "methods_and_checks": [{"for": ["Cl", "H"], "about": "Plane-wave PAW DFT on slabs in the DFT code, with no zero-point terms. A learned potential proposed the structures, r²SCAN+rVV10 converged them, and any other method is a single point on those. This sort of step missed our check against measurements. Against 3 measured activation energies of hydrides' and HCl's sticking on Si(001) and Ge(001), with zero-point terms added and the lowest of our mechanisms for each, r²SCAN+rVV10 was off by 0.33 eV on average (98% of their mean size), and too low in each. On the same structures the error was 0.26 eV (77%) in HSE06-D3(BJ), 0.21 eV (62%) in rev-vdW-DF2, 0.19 eV (57%) in RPBE. An apparent activation energy of sticking is only a rough measure of the saddle's energy from the gas. RPBE has no dispersion term, so can put a state that dispersion binds, as it does a large adsorbed molecule, far too high. The methods' agreement is therefore also counted without it. A value “on a cluster” is a hybrid's on the slab, corrected to the named method on a cluster that is cut from it, and so isn't independent of that hybrid's."}, {"for": ["none"], "about": "Plane-wave PAW DFT on slabs in the DFT code, with no zero-point terms. A learned potential proposed the structures, r²SCAN+rVV10 converged them, and any other method is a single point on those. This sort of step missed our check against measurements. Against 3 measured activation energies of hydrides' and HCl's sticking on Si(001) and Ge(001), with zero-point terms added and the lowest of our mechanisms for each, r²SCAN+rVV10 was off by 0.33 eV on average (98% of their mean size), and too low in each. On the same structures the error was 0.26 eV (77%) in HSE06-D3(BJ), 0.21 eV (62%) in rev-vdW-DF2, 0.19 eV (57%) in RPBE. An apparent activation energy of sticking is only a rough measure of the saddle's energy from the gas. RPBE has no dispersion term, so can put a state that dispersion binds, as it does a large adsorbed molecule, far too high. The methods' agreement is therefore also counted without it."}], "members": [{"member": "Cl", "r²SCAN+rVV10": -0.92, "HSE06-D3(BJ)": -1.02, "rev-vdW-DF2": -0.79, "RPBE": -0.29, "ωB97M-V on a cluster": -0.95}, {"member": "H", "r²SCAN+rVV10": -0.56, "HSE06-D3(BJ)": -0.69, "rev-vdW-DF2": -0.45, "RPBE": 0.16, "ωB97M-V on a cluster": -0.64}, {"member": "none", "note": "Its own record lists a doubt.", "r²SCAN+rVV10": -0.54, "HSE06-D3(BJ)": -0.62, "rev-vdW-DF2": -0.41, "RPBE": -0.03}], "agreement": {"margin": 0.03, "all methods but RPBE and ωB97M-V on a cluster": {"on_each_member's_sign": {"agree": 3, "disagree": 0}, "on_each_pair's_order": {"agree": 2, "disagree": 0, "too_close_to_tell": 1}}, "all methods": {"on_each_member's_sign": {"agree": 1, "disagree": 1, "too_close_to_tell": 1}, "on_each_pair's_order": {"agree": 2, "disagree": 1}}, "HSE06-D3(BJ) against r²SCAN+rVV10": {"on_each_member's_sign": {"agree": 3, "disagree": 0}, "on_each_pair's_order": {"agree": 2, "disagree": 0, "too_close_to_tell": 1}, "mean_difference": -0.103, "mean_absolute_difference_as_percent_of_the_mean_size": 15.3, "mean_absolute_difference_in_changes_between_members_as_percent_of_their_mean_size": 13.2}, "rev-vdW-DF2 against r²SCAN+rVV10": {"on_each_member's_sign": {"agree": 3, "disagree": 0}, "on_each_pair's_order": {"agree": 2, "disagree": 0, "too_close_to_tell": 1}, "mean_difference": 0.123, "mean_absolute_difference_as_percent_of_the_mean_size": 18.3, "mean_absolute_difference_in_changes_between_members_as_percent_of_their_mean_size": 5.3}, "RPBE against r²SCAN+rVV10": {"on_each_member's_sign": {"agree": 1, "disagree": 1, "too_close_to_tell": 1}, "on_each_pair's_order": {"agree": 2, "disagree": 0, "too_close_to_tell": 1}, "mean_difference": 0.62, "mean_absolute_difference_as_percent_of_the_mean_size": 92.1, "mean_absolute_difference_in_changes_between_members_as_percent_of_their_mean_size": 55.3}, "ωB97M-V on a cluster against r²SCAN+rVV10": {"on_each_member's_sign": {"agree": 2, "disagree": 0}, "on_each_pair's_order": {"agree": 1, "disagree": 0}, "mean_difference": -0.055, "mean_absolute_difference_as_percent_of_the_mean_size": 7.4, "mean_absolute_difference_in_changes_between_members_as_percent_of_their_mean_size": 13.9}}}, {"quantity": "the reaction energy, in eV", "methods_and_checks": [{"for": ["Cl", "H"], "about": "Plane-wave PAW DFT on slabs in the DFT code, with no zero-point terms. A learned potential proposed the structures, r²SCAN+rVV10 converged them, and any other method is a single point on those. This sort of step missed our check against measurements. Against 3 measured activation energies of hydrides' and HCl's sticking on Si(001) and Ge(001), with zero-point terms added and the lowest of our mechanisms for each, r²SCAN+rVV10 was off by 0.33 eV on average (98% of their mean size), and too low in each. On the same structures the error was 0.26 eV (77%) in HSE06-D3(BJ), 0.21 eV (62%) in rev-vdW-DF2, 0.19 eV (57%) in RPBE. An apparent activation energy of sticking is only a rough measure of the saddle's energy from the gas. RPBE has no dispersion term, so can put a state that dispersion binds, as it does a large adsorbed molecule, far too high. The methods' agreement is therefore also counted without it. A value “on a cluster” is a hybrid's on the slab, corrected to the named method on a cluster that is cut from it, and so isn't independent of that hybrid's."}, {"for": ["none"], "about": "Plane-wave PAW DFT on slabs in the DFT code, with no zero-point terms. A learned potential proposed the structures, r²SCAN+rVV10 converged them, and any other method is a single point on those. This sort of step missed our check against measurements. Against 3 measured activation energies of hydrides' and HCl's sticking on Si(001) and Ge(001), with zero-point terms added and the lowest of our mechanisms for each, r²SCAN+rVV10 was off by 0.33 eV on average (98% of their mean size), and too low in each. On the same structures the error was 0.26 eV (77%) in HSE06-D3(BJ), 0.21 eV (62%) in rev-vdW-DF2, 0.19 eV (57%) in RPBE. An apparent activation energy of sticking is only a rough measure of the saddle's energy from the gas. RPBE has no dispersion term, so can put a state that dispersion binds, as it does a large adsorbed molecule, far too high. The methods' agreement is therefore also counted without it."}], "members": [{"member": "Cl", "r²SCAN+rVV10": -2.15, "HSE06-D3(BJ)": -2.25, "rev-vdW-DF2": -1.7, "RPBE": -1.17, "ωB97M-V on a cluster": -2.23}, {"member": "H", "r²SCAN+rVV10": -2.06, "HSE06-D3(BJ)": -2.18, "rev-vdW-DF2": -1.67, "RPBE": -1.28, "ωB97M-V on a cluster": -2.17}, {"member": "none", "note": "Its own record lists a doubt.", "r²SCAN+rVV10": -1.91, "HSE06-D3(BJ)": -2.0, "rev-vdW-DF2": -1.54, "RPBE": -1.15}], "agreement": {"margin": 0.03, "all methods but RPBE and ωB97M-V on a cluster": {"on_each_member's_sign": {"agree": 3, "disagree": 0}, "on_each_pair's_order": {"agree": 2, "disagree": 0, "too_close_to_tell": 1}}, "all methods": {"on_each_member's_sign": {"agree": 3, "disagree": 0}, "on_each_pair's_order": {"agree": 1, "disagree": 1, "too_close_to_tell": 1}}, "HSE06-D3(BJ) against r²SCAN+rVV10": {"on_each_member's_sign": {"agree": 3, "disagree": 0}, "on_each_pair's_order": {"agree": 3, "disagree": 0}, "mean_difference": -0.103, "mean_absolute_difference_as_percent_of_the_mean_size": 5.1, "mean_absolute_difference_in_changes_between_members_as_percent_of_their_mean_size": 12.5}, "rev-vdW-DF2 against r²SCAN+rVV10": {"on_each_member's_sign": {"agree": 3, "disagree": 0}, "on_each_pair's_order": {"agree": 2, "disagree": 0, "too_close_to_tell": 1}, "mean_difference": 0.403, "mean_absolute_difference_as_percent_of_the_mean_size": 19.8, "mean_absolute_difference_in_changes_between_members_as_percent_of_their_mean_size": 33.3}, "RPBE against r²SCAN+rVV10": {"on_each_member's_sign": {"agree": 3, "disagree": 0}, "on_each_pair's_order": {"agree": 1, "disagree": 1, "too_close_to_tell": 1}, "mean_difference": 0.84, "mean_absolute_difference_as_percent_of_the_mean_size": 41.2, "mean_absolute_difference_in_changes_between_members_as_percent_of_their_mean_size": 91.7}, "ωB97M-V on a cluster against r²SCAN+rVV10": {"on_each_member's_sign": {"agree": 2, "disagree": 0}, "on_each_pair's_order": {"agree": 1, "disagree": 0}, "mean_difference": -0.095, "mean_absolute_difference_as_percent_of_the_mean_size": 4.5, "mean_absolute_difference_in_changes_between_members_as_percent_of_their_mean_size": 33.3}}}]}